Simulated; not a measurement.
{"formula": "Co4InO8", "space_group": "C2/m", "property": "altermagnetism and spin splitting", "method": {"name": "r²SCAN+U (U = 2.3 eV on Co)", "program": "dft", "known_error": "Its classing of a given order agreed with a second analysis for all 137 antiferromagnets in our tests, so it is as sure as the calculated order and structure."}, "notes": ["The remaining notes are on the crystal's structure and ground state.", "In our tests on oxides, the gap in r²SCAN with a U missed measured ones by 0.5 eV on average, and was about as often too wide as too narrow.", "r²SCAN+U can choose the wrong magnetic order, or give one to a crystal that really has none.", "With a U, an order of the d orbitals can distort a crystal far more than it really does."], "values": {"is_altermagnet": false, "largest_spin_moment_within_a_sphere_μB": 0.88}, "structure": {"cell": {"a": 9.66, "b": 5.634, "c": 6.086, "beta": 122.88}, "sites": [["Co", "2a", 0, 0, 0], ["Co", "2b", 0, 0.5, 0], ["Co", "4e", 0.25, 0.25, 0], ["In", "2c", 0, 0, 0.5], ["O", "4i", 0.2258, 0, 0.1833], ["O", "4i", 0.2608, 0, 0.8015], ["O", "8j", 0.0164, 0.2423, 0.8014]], "relaxed_in": "r²SCAN+U (U = 2.3 eV on Co)", "starting_structure": "a calculated one from the Alexandria database"}, "ground_state": {"method": "r²SCAN+U", "program": "dft", "energy_above_hull_meV_per_atom": 115, "magnetic_order": "antiferromagnetic"}, "notes_on_the_results": {"notes": ["In the calculated order, spins are parallel out to 5.63 Å, and opposed in all of the Co1–Co1 pairs at 6.03 Å and in all at 6.09 Å. An element's sites are numbered as they come in the structure. The real crystal's pattern can be another.", "It isn't an altermagnet, since a translation takes one spin's atoms to the other's, which makes the two spins' bands the same at every k-point. None of the orders that were searched is one.", "The remaining notes are on the crystal's structure and ground state.", "The crystal's relaxation began in space group R-3m with 13 atoms in the primitive cell, and didn't keep that symmetry."]}}